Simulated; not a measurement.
{"formula": "EuLuAgTe3", "space_group": "Cmcm", "property": "magnetic ordering temperature, exchange couplings and magnons", "method": {"name": "r²SCAN+U (U = 5.4 eV on Eu) linear response, with a classical Monte Carlo", "program": "The DFT code and UppASD 6.0.2", "known_error": "It gave 0.5 to 2.9 times the measured one, and came within a quarter for none."}, "notes": ["These values belong to the calculated collinear order, which may well not be the real one, and another order would have others.", "The spins are turned slightly, with all the electrons free to relax, and the energy is mapped on E = −Σ J e·e over pairs of unit vectors, so a positive J favours parallel spins.", "The Curie–Weiss temperature is much rougher than an ordering temperature, and can have the wrong sign where couplings compete.", "A coupling's neighbours are the number of such pairs that an atom of its first site has, on average.", "With the same couplings, quantum spins S would have mean-field and Curie–Weiss temperatures (S + 1)/S times as large as these classical ones.", "The model leaves out the spins' dipolar energy, which matters where they order at a few kelvin.", "With a U the couplings and magnons may still be too strong. Classical spins order too low, which can hide that in the temperature.", "The values leave out spin–orbit coupling.", "The remaining notes are on the crystal's structure and ground state.", "r²SCAN can make the volume of a compound of divalent Eu 5% too small.", "r²SCAN puts europium's filled 4f states too high, so the real gap may be much wider than r²SCAN's.", "The ground state's two gaps alone don't show whether spin–orbit coupling has inverted the bands.", "With spin–orbit coupling a gap in r²SCAN+rVV10 is usually too narrow, unless the bands are inverted, so it needn't be nearer the real one than the gap without.", "r²SCAN+rVV10 can choose the wrong magnetic order, or give one to a crystal that really has none."], "caution": "Some of these results are doubtful; see the notes after them.", "values": {"curie_temperature_K": 2.4, "mean_field_temperature_K": 3.6, "curie_weiss_temperature_K": 3.6, "model_keeps_the_order": true, "magnon_bandwidth_meV": 0.41, "mean_spins_with_what_they_induce_μB": {"Eu": 7.0}, "chief_couplings": [{"pair": "Eu–Eu", "distance_Å": 4.34, "neighbours": 2, "J_meV": 0.2}, {"pair": "Eu–Eu", "distance_Å": 6.0, "neighbours": 4, "J_meV": 0.11}, {"pair": "Eu–Eu", "distance_Å": 7.53, "neighbours": 4, "J_meV": 0.04}, {"pair": "Eu–Eu", "distance_Å": 8.67, "neighbours": 2, "J_meV": 0.01}, {"pair": "Eu–Eu", "distance_Å": 10.36, "neighbours": 4, "J_meV": -0.02}]}, "structure": {"cell": {"a": 4.337, "b": 14.429, "c": 11.165}, "sites": [["Ag", "4c", 0, 0.471, 0.25], ["Eu", "4c", 0, 0.7623, 0.25], ["Lu", "4a", 0, 0, 0], ["Te", "4c", 0, 0.0914, 0.25], ["Te", "8f", 0, 0.3567, 0.0524]], "relaxed_in": "r²SCAN+rVV10", "starting_structure": "a calculated one from the Open Quantum Materials Database"}, "ground_state": {"method": "r²SCAN+rVV10", "program": "dft", "energy_above_hull_meV_per_atom": 27, "magnetic_order": "ferromagnetic", "kind_of_order_is_decided_in_this_method": false}, "notes_on_the_results": {"notes": ["Europium's couplings are weak, so they can be sensitive to the PAW data, to the U, and to the orbitals on which that acts, which here are orthogonalised pseudo-atomic ones.", "In this calculation it is an insulator.", "All of one atom's couplings add up to: Eu +0.93 meV. The model fades them out between 7 and 14 Å, and each sum is of the faded ones, though the chief couplings are given whole.", "In the model this order is stable against every small turn, so no spiral, canting or other order lies lower. But the DFT code, with all the couplings that its k-mesh gives and none faded out, warned that the order is unstable. So it is doubtful that the order holds, though the model keeps it.", "The magnons are from linear spin-wave theory without anisotropy, and the stiffness D of ħω = Dq² is 1.1 meV Å², the geometric mean of three principal values that run from 0.65 to 1.6. That is an exchange stiffness A of 0.02 pJ/m. But the long waves depend too much on distant couplings for that to be given as a value.", "The response is on a k-mesh of 96 points, with a smearing of 0.05 eV.", "The remaining notes are on the crystal's structure and ground state.", "The crystal lies 27 meV per atom above another structure of this formula, one from OQMD in space group Pnma.", "The magnetic order is undecided, since the lowest states are too close to rank with confidence.", "The gap depends on the order: in r²SCAN+rVV10 and on the same k-points, another state, with opposed spins and no net moment, has a gap that is 0.06 eV wider."]}, "run_times": {"this_property": ["r²SCAN+U single point (12 atoms, 40 k-points, spin-polarised, light settings): 29 s on 4 vCPUs (Intel Xeon).", "r²SCAN+U single point with exchange couplings (12 atoms, 96 k-points, spin-polarised): 14 min on 16 vCPUs (Intel Xeon).", "UppASD, classical Heisenberg Monte Carlo temperature scan with the model's ground state and spin waves (2 spins and 64 couplings per cell, supercells of some thousands of spins): 96 s on 2 vCPUs (AMD EPYC).", "Together these used 3.9 vCPU-hours."]}}